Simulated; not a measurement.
{"formula": "Ba5LaO6", "space_group": "C2/m", "property": "Raman spectrum", "method": {"name": "harmonic modes at Γ, from force constants by perturbation theory in r²SCAN", "program": "The DFT code, with our own scripts for the modes and their symmetries", "known_error": "In our tests on 8 metals, half of 23 measured Raman lines were met within 2.1%, but three were 13 to 15% off."}, "notes": ["Only a few kinds of bond are examined in naming a mode's motion, so it may also stretch others.", "The lines' areas aren't calculated.", "The k-points can move a metal's low modes far: in our tests a denser mesh raised one by half in one metal, and made a large imaginary one real in another."], "caution": "Some of these results are doubtful; see the notes after them.", "values": {"lines_allowed_by_symmetry": 15, "strongest_line_cm-1": null, "strongest_line_percent_of_area": null, "strongest_line_efficiency_1e-9_per_cm_per_sr": null, "total_efficiency_1e-9_per_cm_per_sr": null, "lines": [{"frequency_cm-1": 79, "symmetry": "Bg", "kinetic_energy_and_motion": "Ba 100%"}, {"frequency_cm-1": 91, "symmetry": "Bg", "kinetic_energy_and_motion": "Ba 100%"}, {"frequency_cm-1": 106, "symmetry": "Ag", "kinetic_energy_and_motion": "Ba 100%"}, {"frequency_cm-1": 116, "symmetry": "Bg", "kinetic_energy_and_motion": "Ba 98%"}, {"frequency_cm-1": 126, "symmetry": "Ag", "kinetic_energy_and_motion": "Ba 99%"}, {"frequency_cm-1": 129, "symmetry": "Bg", "kinetic_energy_and_motion": "Ba 99%"}, {"frequency_cm-1": 204, "symmetry": "Bg", "kinetic_energy_and_motion": "O 98%; turns LaO₆ groups"}, {"frequency_cm-1": 224, "symmetry": "Bg", "kinetic_energy_and_motion": "O 100%; bends LaO₆ groups"}, {"frequency_cm-1": 229, "symmetry": "Ag", "kinetic_energy_and_motion": "O 100%; stretches La–O antisymmetrically"}, {"frequency_cm-1": 234, "symmetry": "Bg", "kinetic_energy_and_motion": "O 99%; turns LaO₆ groups"}, {"frequency_cm-1": 242, "symmetry": "Ag", "kinetic_energy_and_motion": "O 100%; turns LaO₆ groups"}, {"frequency_cm-1": 248, "symmetry": "Bg", "kinetic_energy_and_motion": "O 100%"}, {"frequency_cm-1": 298, "symmetry": "Ag", "kinetic_energy_and_motion": "O 100%; bends LaO₆ groups"}, {"frequency_cm-1": 346, "symmetry": "Ag", "kinetic_energy_and_motion": "O 100%; bends LaO₆ groups"}, {"frequency_cm-1": 370, "symmetry": "Ag", "kinetic_energy_and_motion": "O 100%; stretches La–O symmetrically"}], "optical_modes_by_where_symmetry_allows_them": {"Raman": "7Ag + 8Bg", "infrared": "7Au + 11Bu"}}, "structure": {"cell": {"a": 6.696, "b": 11.609, "c": 6.677, "beta": 109.42}, "sites": [["Ba", "2a", 0, 0, 0], ["Ba", "4g", 0, 0.3332, 0], ["Ba", "4h", 0, 0.1669, 0.5], ["La", "2d", 0, 0.5, 0.5], ["O", "4i", 0.2747, 0, 0.7366], ["O", "8j", 0.229, 0.3484, 0.7311]], "relaxed_in": "r²SCAN", "starting_structure": "a guess, made by putting other elements into another crystal's structure, and relaxing or resizing it with learned potentials"}, "ground_state": {"method": "r²SCAN", "program": "dft", "energy_above_hull_meV_per_atom": 8, "magnetic_order": "none"}, "notes_on_the_results": {"notes": ["In r²SCAN the crystal has no gap, so any laser would be in resonance.", "A separate calculation of its harmonic spectrum, by frozen waves, found no imaginary mode at its own wavevectors.", "The remaining notes are on the crystal's structure and ground state.", "The ground state's Fermi level lies about 0.7 eV above a gap of about 2.4 eV, with 1 electron between them for every 12 atoms."]}, "run_times": {"this_property": ["r²SCAN DFPT Γ-point phonons with their ground state (12 atoms, 420 k-points): 36 min on 16 vCPUs (Intel Xeon)."]}}